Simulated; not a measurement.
{"formula": "CsAgCl2", "space_group": "Cmcm", "property": "point defect", "of": {"defect": "Sr on Cs's site"}, "method": {"name": "r²SCAN+rVV10 supercell at one k-point, searched from several starting structures in PBEsol, corrected for its size, and set against HSE06's band edges", "program": "VASP 6.6.1, with our DFT code for the band edges and the permittivity, and pydefect 0.10.1 for the correction"}, "notes": ["Charges from +1 to −1 were calculated, in a supercell of 48 atoms whose images lie 11.2 Å apart. There, at one mean-value k-point, away from Γ, VASP relaxed ten defect structures with PBEsol, and then, with r²SCAN+rVV10, the best at each charge that the defect held. A relaxation stops, often at its first step in the second functional, once it is predicted to gain under 4 meV more in the first or 8 meV in the second, and that gain is counted. One that runs out of steps may have up to 50 meV left. The size correction (after Kumagai and Oba) uses a static permittivity of 6.0 to 9.3 by axis.", "Only the nearest neighbours are listed, so longer bonds may be left out.", "The remaining notes are on the crystal's structure and ground state.", "r²SCAN+rVV10 puts Cu's and Ag's filled d levels too high, so such a compound's gap is typically 1 to 2 eV too narrow, and can close."], "caution": "Some of these results are doubtful; see the notes after them.", "structure": {"cell": {"a": 4.348, "b": 19.109, "c": 5.576}, "sites": [["Cs", "4c", 0, 0.0838, 0.25], ["Ag", "4c", 0, 0.3007, 0.25], ["Cl", "4c", 0, 0.4325, 0.25], ["Cl", "4c", 0, 0.724, 0.25]], "relaxed_in": "r²SCAN+rVV10", "starting_structure": "a measured one from the Crystallography Open Database"}, "values": {"stable_charges": null, "transition_levels": null, "formation_energy_with_fermi_level_at_valence_band_top_eV": null, "formation_energy_with_fermi_level_in_mid_gap_eV": null}, "ground_state": {"method": "r²SCAN+rVV10", "program": "our DFT code", "energy_above_hull_meV_per_atom": 0, "magnetic_order": "none"}, "notes_on_the_results": {"notes": ["The band edges are HSE06's, by our DFT code, 3.8 eV apart. Aligned by the mean electrostatic potential, HSE06's valence-band top lies 0.69 eV below r²SCAN+rVV10's, and its conduction-band bottom 0.35 eV above r²SCAN+rVV10's, whose gap is 2.76 eV with the supercell's settings. Unless it is said below, a deep level stays put while those edges move, so its depth changes by that edge's shift.", "The defect's levels aren't settled, since at a charge of −1 the whole cell rearranged. Started from the same rearrangement, the perfect supercell gains nothing that matters in PBEsol, so the rearrangement is the defect's own, and reaches too far for this cell.", "The study goes on without counting those runs of the defect, so none of the numbers below is settled. That leaves no calculated state at a charge of −1, though one there may be stable. It may lie far lower, so any formation energy below may be far too high, and any charge beyond those that were calculated is a guess. As the Fermi level rises through the gap, the defect's charge goes from +1 to 0. (+1/0) is shallow: no deeper state of its electron was found, and a hydrogen-like model with a calculated band mass of 0.41 free-electron masses binds it by roughly 0.1 eV.", "At a charge of +1, it has 6 Cl at 3.01 to 3.08 Å and 5 Ag at 3.96 to 4.04 Å, where Cs had 8 Cl at 3.45 to 3.62 Å and 5 Ag at 4.16 Å (of which 2 Cl are now 3.90 Å away), and lies 0.3 Å off the site.", "Formation energy, not settled: 1.80 eV with the Fermi level in mid-gap (−0.09 eV at the valence-band top and 3.60 eV at the conduction-band bottom), under the conditions of growth that favour the defect most, with chemical potentials, counted from the elements at 0 K, of −6.17 eV for Sr and −3.38 eV for Cs, in equilibrium with elemental Ag, solid AgCl from the Materials Project and solid CsSr₂Cl₅ (structure by analogy). Where the energy is below zero, the defect would form until it had moved the Fermi level.", "At a charge of −1 at least one starting structure didn't settle, or rearranged the whole cell, and is left out. At a charge of −1 the extra electrons spread widely from each of the search's usual starting structures that settled in PBEsol, whose conduction band lies too low. So four distorted starting structures were relaxed again at a k-point where that band lies 0.72 eV higher. The lowest structure that kept those electrons localised is the best at that charge back at the usual k-point, but its distortion reaches too far for this cell. A DX centre isn't ruled out.", "These further numbers aren't settled. A state at a charge of −1 isn't counted, since the whole cell rearranged. If it is counted, then by r²SCAN+rVV10's own states, at +1 and −1, (+1/−1) lies 0.86 eV below the conduction-band bottom."], "on_the_method": {"known_error": "Twenty donors' levels were 0.15 eV from measured ones on average, but the seven deeper than 0.1 eV were 0.4 off and the worst 1.4; formation energies were 0.5 eV off for Schottky and Frenkel pairs, nearly all in halides, and a like calculation of neutral oxygen vacancies was 0.8 eV off."}}, "run_times": {"this_property": ["Our DFT code, r²SCAN single point, 2 runs (8 atoms): 7 s (40 k-points) and 11 s (160 k-points) on 4 vCPUs (AMD EPYC).", "Our DFT code, r²SCAN single point with band energies, 4 runs (8 atoms, 40 k-points): from 6 s (bands at 10 k-points) to 14 s (bands at 76 k-points) on 4 vCPUs (AMD EPYC), summing to 37 s.", "Our DFT code, HSE06 single point with band energies (8 atoms, 48 k-points, bands at 1 k-point): 39 s on 16 vCPUs (Intel Xeon).", "Our DFT code, r²SCAN single point with band energies (8 atoms, 100 k-points, bands at 4 k-points): 12 s on 4 vCPUs (Intel Xeon).", "Our DFT code, r²SCAN DFPT Γ-point phonons, permittivity and Born charges with their ground state (8 atoms, 40 k-points, further k-points of its own for the field's response): 38 s on 16 vCPUs (Intel Xeon).", "pydefect, finite-size charge corrections, 11 runs: 2 to 4 s each on 4 vCPUs, summing to 31 s.", "Its runs, timed or not, include those on the perfect crystal, and any on an element, but not those behind its hull of competing phases."]}}